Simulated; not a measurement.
{"material": "amorphous Ta₅₈Nb₂₈Hf₁₄ oxide", "family": "optical oxide films and glasses", "design": {"base": "Ta", "second": "Hf", "second_percent": 14, "third": "Nb", "third_percent": 28, "fourth": null, "fourth_percent": 0}, "nominal_atomic_percent": {"Hf": 4.08, "Nb": 8.16, "O": 70.85, "Ta": 16.91}, "method": "One cell of this glass, which learned potentials quenched from the melt and DFT then relaxed. One cell's values scatter about the glass's. Springs kept the hot anions from pairing. So fast a quench leaves more disorder than a real glass has, and the composition may really crystallise or unmix. VASP then calculated the cells in r²SCAN+rVV10 at one k-point, without spin. A learned potential proposes how the ions follow a strain or a field, and directions in which it slides are pinned. That can leave one cell's modulus a fifth too high. The moduli are Voigt's averages, an upper bound. Neighbours are counted within 1.32 times the cation's usual distance to its three nearest anions, and their means are over the cations. The mean bond length averages each kind of bond's median. The formation energy is from the elements' crystals and molecules, with no correction. The electrons' responses are plain r²SCAN's. The spectrum is of independent electrons on a finer mesh, with the empty bands raised by HSE06's shift. Tauc's line is fitted where α is 30,000 to 200,000 per cm, and no gap is given where it ends well below the cells' lowest transitions. The index is at 633 nm, from ε∞ in a finite field, with that spectrum's dispersion.", "check_against_measurements": {"summary": "Against measurements on dense films and bulk glasses of oxides and oxynitrides, this method's mean error, and its root-mean-square error in a change, were: density 1% low and 5% (45 cases); Young's modulus 18% low and 21% (29 cases); index 1% high and 3% (34 cases); dielectric constant κ 3% low and 37% (76 cases); Tauc gap 13% low and 23% (31 cases, and 1 with no value). Over amorphous materials of all sorts, they were 1% high and 2% for 50 bond lengths, and 1% high and 13% for 53 coordination numbers. No formation energy or thermal conductivity was compared.", "properties": {"density": {"bar": "met", "least_change_taken_as_resolved": "12%"}, "Young's modulus": {"bar": "missed, with an error in a change of 21% (23% among films), against a bar of 11% and 64% for predicting no change", "least_change_taken_as_resolved": "26%"}, "refractive index": {"bar": "missed, with an error in a change of 4.1% among films, against a bar of 3.5% and 19% for predicting no change", "least_change_taken_as_resolved": "7%"}, "dielectric constant κ": {"bar": "missed, with an error in a change of 37% (45% among films), against a bar of 15% and 90% for predicting no change", "least_change_taken_as_resolved": "57%"}, "Tauc gap": {"bar": "missed, with an error in a change of 23%, against a bar of 9% and 39% for predicting no change", "least_change_taken_as_resolved": "26%"}, "mean bond length": {"bar": "missed, with an error in a change of 2.7% among films, against a bar of 2% and 22% for predicting no change", "least_change_taken_as_resolved": "4%"}, "mean coordination number": {"bar": "missed, with an error in a change of 13% (15% among films), against a bar of 10% and 69% for predicting no change", "least_change_taken_as_resolved": "17%"}}}, "atoms_in_the_cell": {"Hf": 4, "Nb": 8, "O": 68, "Ta": 16}, "density_g_per_cm3": 6.811, "youngs_modulus_gpa": 78.397, "mean_coordination": 5.786, "mean_bond_length_angstrom": 1.987, "formation_energy_ev_per_atom": -3.05, "static_dielectric_constant": 18.971, "refractive_index": 2.107, "tauc_gap_ev": 4.498, "bulk_modulus_gpa": 59.78, "shear_modulus_gpa": 30.59, "electronic_dielectric_constant": 4.254, "hse06_gap_between_levels_at_gamma_ev": 4.486, "failures": [], "structure_from_the_learned_potential": {"cubic_cell_side_angstrom": 11.108, "positions_angstrom": {"Hf": [[0.991, 8.815, 10.498], [4.961, 8.204, 3.906], [8.391, 6.188, 6.618], [8.489, 7.65, 2.667]], "Nb": [[2.253, 0.586, 8.596], [4.508, 8.905, 0.619], [6.63, 3.436, 3.853], [9.179, 1.195, 4.52], [2.044, 7.183, 2.084], [10.119, 9.088, 5.572], [1.244, 5.011, 10.386], [2.59, 5.234, 4.518]], "O": [[2.914, 3.772, 3.445], [10.169, 8.401, 10.351], [4.132, 10.708, 0.964], [3.445, 8.46, 2.434], [3.393, 8.154, 7.835], [7.499, 1.552, 5.583], [5.097, 7.144, 5.677], [6.854, 7.533, 3.653], [10.368, 5.656, 6.03], [5.549, 9.454, 10.205], [9.452, 10.807, 5.736], [7.284, 3.419, 7.959], [9.586, 6.227, 8.384], [8.632, 8.04, 6.243], [9.517, 5.774, 2.772], [4.868, 3.108, 8.148], [5.774, 9.271, 2.121], [8.148, 5.067, 5.0], [2.737, 4.035, 9.91], [1.769, 6.85, 6.315], [9.856, 8.469, 3.88], [0.884, 10.629, 0.293], [5.365, 10.319, 4.273], [6.629, 0.576, 1.12], [7.413, 5.593, 9.96], [2.405, 2.263, 7.584], [8.44, 0.36, 3.064], [10.935, 1.262, 3.858], [5.857, 1.913, 3.179], [6.693, 0.513, 8.078], [8.191, 4.06, 0.871], [4.781, 1.063, 6.158], [3.24, 4.653, 6.219], [4.452, 5.641, 8.454], [0.859, 9.454, 5.276], [3.717, 0.503, 9.464], [1.619, 1.887, 1.827], [6.207, 4.765, 2.523], [7.875, 8.299, 9.198], [8.627, 9.326, 1.542], [5.847, 3.533, 5.518], [0.935, 1.509, 9.679], [1.137, 4.676, 8.147], [10.816, 3.62, 2.754], [10.355, 5.794, 11.035], [8.486, 3.037, 3.537], [6.043, 8.933, 7.595], [8.179, 10.718, 10.252], [1.23, 6.357, 3.538], [0.013, 8.296, 7.274], [3.57, 0.516, 3.231], [0.207, 3.56, 0.125], [2.55, 10.814, 6.806], [6.677, 6.099, 7.635], [5.336, 6.923, 0.7], [3.794, 6.36, 3.661], [9.817, 1.246, 0.81], [2.053, 5.721, 0.803], [1.467, 9.789, 8.72], [0.859, 4.025, 4.83], [1.067, 6.807, 9.411], [9.806, 2.848, 5.608], [2.226, 1.442, 4.962], [5.554, 4.239, 10.701], [8.043, 6.829, 0.795], [0.676, 8.109, 1.401], [3.403, 9.168, 5.254], [2.884, 8.248, 11.046]], "Ta": [[8.371, 11.071, 1.04], [3.64, 0.026, 5.107], [6.482, 5.448, 0.734], [6.295, 2.006, 6.908], [6.883, 9.966, 9.051], [1.93, 8.934, 6.815], [9.934, 4.298, 4.51], [6.11, 4.602, 8.875], [0.536, 1.339, 0.402], [1.389, 2.452, 3.675], [0.388, 6.31, 7.505], [9.868, 4.545, 1.308], [5.048, 7.354, 7.441], [3.111, 3.908, 7.952], [5.271, 0.093, 2.477], [8.938, 7.056, 10.093]]}}, "structure_relaxed_by_dft": {"cubic_cell_side_angstrom": 10.987, "positions_angstrom": {"Hf": [[0.926, 8.687, 10.452], [4.867, 8.161, 3.838], [8.308, 5.944, 6.554], [8.465, 7.577, 2.654]], "Nb": [[2.202, 0.599, 8.569], [4.426, 8.852, 0.604], [6.714, 3.43, 3.881], [9.22, 1.173, 4.348], [2.018, 7.085, 2.119], [9.991, 8.992, 5.567], [1.219, 4.914, 10.313], [2.659, 5.093, 4.453]], "O": [[3.089, 3.631, 3.395], [9.997, 8.312, 10.236], [3.907, 10.663, 0.995], [3.334, 8.473, 2.432], [3.389, 8.035, 7.868], [7.455, 1.79, 5.323], [4.969, 7.017, 5.557], [6.812, 7.574, 3.619], [10.328, 5.526, 5.945], [5.38, 9.473, 10.028], [9.264, 10.701, 5.656], [7.283, 3.468, 7.806], [9.472, 6.073, 8.31], [8.566, 7.803, 6.152], [9.448, 5.639, 2.745], [4.852, 3.029, 8.065], [5.677, 9.274, 2.035], [8.123, 4.828, 4.926], [2.712, 3.917, 9.855], [1.778, 6.8, 6.293], [9.864, 8.379, 3.862], [0.735, 10.476, 0.338], [5.149, 10.309, 4.11], [6.462, 0.615, 1.023], [7.281, 5.544, 9.877], [2.369, 2.207, 7.476], [8.253, 0.371, 2.997], [10.896, 1.145, 3.549], [5.828, 2.01, 3.076], [6.695, 0.543, 7.862], [7.994, 3.998, 0.816], [4.738, 1.159, 6.029], [3.271, 4.627, 6.184], [4.378, 5.558, 8.401], [0.834, 9.512, 5.392], [3.58, 0.685, 9.573], [1.726, 1.856, 1.601], [6.22, 4.782, 2.593], [7.687, 8.176, 9.136], [8.555, 9.239, 1.517], [5.748, 3.61, 5.442], [0.726, 1.43, 9.495], [1.134, 4.577, 8.087], [0.0, 3.58, 2.681], [10.163, 5.657, 0.0], [8.655, 3.042, 3.295], [5.98, 8.882, 7.386], [8.081, 10.633, 10.087], [1.219, 6.199, 3.577], [10.972, 8.178, 7.272], [3.412, 0.914, 3.273], [0.131, 3.457, 0.056], [2.777, 10.625, 6.922], [6.587, 6.036, 7.55], [5.231, 6.908, 0.727], [3.739, 6.302, 3.477], [9.596, 1.348, 0.824], [1.998, 5.587, 0.868], [1.44, 9.667, 8.686], [1.057, 3.848, 4.77], [1.02, 6.69, 9.367], [9.874, 2.726, 5.473], [1.954, 1.235, 5.078], [5.435, 4.168, 10.632], [7.911, 6.774, 0.829], [0.586, 7.956, 1.467], [3.344, 9.064, 5.208], [2.797, 8.085, 0.016]], "Ta": [[8.218, 10.981, 1.009], [3.532, 0.08, 5.119], [6.371, 5.388, 0.779], [6.287, 2.07, 6.766], [6.788, 9.875, 8.897], [1.938, 8.816, 6.836], [10.049, 4.206, 4.392], [6.011, 4.531, 8.809], [0.445, 1.326, 0.361], [1.65, 2.25, 3.513], [0.38, 6.223, 7.45], [9.704, 4.318, 1.337], [5.018, 7.273, 7.324], [3.066, 3.841, 7.898], [5.097, 0.268, 2.379], [8.805, 6.927, 10.018]]}}, "run_times": ["melt and quench on the learned potential PET-MAD-S 1.6, 6 runs (96 to 103 atoms): 4,998 to 7,516 s each on 4 vCPUs (AMD EPYC).", "r²SCAN+rVV10 relaxation in VASP, 6 runs (96 to 103 atoms): 656 to 1,594 s each on 16 vCPUs (AMD EPYC, Intel Xeon).", "r²SCAN response to a field in VASP, 4 runs (96 to 103 atoms): 1,526 to 3,955 s each on 16 vCPUs (AMD EPYC, Intel Xeon).", "r²SCAN+rVV10 force constants in VASP, 4 runs (96 to 103 atoms): 418 to 1,131 s each on 16 vCPUs (AMD EPYC, Intel Xeon).", "r²SCAN+rVV10 elastic constants in VASP, 6 runs (96 to 103 atoms): 838 to 1,405 s each on 16 vCPUs (AMD EPYC, Intel Xeon).", "HSE06 levels in VASP, 4 runs (96 to 103 atoms): 174 to 309 s each on 16 vCPUs (AMD EPYC, Intel Xeon).", "r²SCAN optical spectrum in VASP, 4 runs (96 to 103 atoms): 536 to 1,357 s each on 16 vCPUs (AMD EPYC, Intel Xeon).", "r²SCAN response to a field in VASP (again, by damped steps, as the Born charges had missed their sum rule) (103 atoms): 4,699 s on 16 vCPUs (Intel Xeon)."]}